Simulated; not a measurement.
{"formula": "Na2Tl(CO3)(PO4)", "space_group": "P2_1/m", "property": "band gap", "method": {"name": "HSE06, without phonons or spin–orbit coupling, but for the values that name the coupling", "program": "dft", "known_error": "In our tests on 150 semiconductors to which it gave 1 to 4 eV, HSE06 missed the measured gap by 0.3 eV on average, and was up to about 1 eV too narrow in ionic ones."}, "notes": ["The change that spin–orbit coupling makes to the gap is from HSE06 made self-consistent with it.", "Coordinates of k are in the reciprocal axes of the conventional cell."], "structure": {"cell": {"a": 5.214, "b": 6.853, "c": 9.176, "beta": 90.68}, "sites": [["Na", "4f", 0.2341, 0.0019, 0.2874], ["Tl", "2e", 0.2261, 0.25, 0.8733], ["C", "2e", 0.2681, 0.25, 0.5777], ["P", "2e", 0.7218, 0.25, 0.0837], ["O", "2e", 0.042, 0.25, 0.6337], ["O", "2e", 0.3095, 0.25, 0.4437], ["O", "2e", 0.4214, 0.25, 0.0885], ["O", "2e", 0.4626, 0.25, 0.6722], ["O", "2e", 0.7976, 0.25, 0.9209], ["O", "4f", 0.1701, 0.5705, 0.8372]], "relaxed_in": "r²SCAN", "starting_structure": "a calculated one from the Materials Project"}, "values": {"band_gap_eV": 2.97, "gap_type": "direct", "valence_top_at": "Γ", "conduction_bottom_at": "Γ", "least_direct_gap_eV": 2.97, "band_gap_with_spin_orbit_eV": 2.98, "least_direct_gap_with_spin_orbit_eV": 2.98}, "ground_state": {"method": "r²SCAN", "program": "dft", "energy_above_hull_meV_per_atom": 17, "band_gap_eV": 1.81, "band_gap_with_spin_orbit_eV": 1.83, "magnetic_order": "none"}, "notes_on_the_results": {"notes": ["The valence bands are as high at the zone-boundary point k = (0, 0, 0.5), to within 0.01 eV."]}, "run_times": {"this_property": ["HSE06 single point with band energies, 2 runs (24 atoms): 16 s (36 k-points, bands at 6 k-points) and 26 s (18 k-points, bands at 2 k-points) on 16 vCPUs.", "HSE06+SOC single point with band energies (24 atoms, 18 k-points, bands at 2 k-points): 4.3 min on 32 vCPUs (Intel Xeon).", "Together these used 2.5 vCPU-hours."]}}